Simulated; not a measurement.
{"formula": "Ba2Sr2Bi2O", "space_group": "I4/mmm", "property": "barrier to an ion's migration", "of": {"ion": "O", "charge": -2, "mechanism": "interstitial", "path": "the easiest"}, "method": {"name": "r²SCAN+rVV10 in a supercell, on paths from nudged elastic bands in the learned potential PET-MAD", "program": "The DFT code, with UPET 0.3.1 and ASE 3.30 for the paths", "known_error": "For insulators' own interstitials we have compared only four barriers with measurements, and plain r²SCAN was 0.2 to 0.4 eV too low for F in three fluorites, and 0.06 for Ag in AgBr."}, "notes": ["Within one search, any second potential only recalculates the energies, with no atom moved, and its figures aren't given here.", "The values leave out spin–orbit coupling.", "The remaining notes are on the crystal's structure and ground state.", "The ground state's two gaps alone don't show whether spin–orbit coupling has inverted the bands.", "Without spin–orbit coupling, the gap in r²SCAN+rVV10 of a compound of Pb, Bi or Po can be far wider than the real one, as it is in PbTe and Bi₂Te₃.", "With spin–orbit coupling a gap in r²SCAN+rVV10 is usually too narrow, unless the bands are inverted, so it needn't be nearer the real one than the gap without."], "caution": "Some of these results are doubtful; see the notes after them.", "values": {"barrier_eV": null}, "structure": {"cell": {"a": 5.103, "c": 18.11}, "sites": [["Ba", "4e", 0, 0, 0.1662], ["Sr", "4c", 0, 0.5, 0], ["Bi", "4e", 0, 0, 0.3664], ["O", "2a", 0, 0, 0]], "relaxed_in": "r²SCAN+rVV10", "starting_structure": "a calculated one, made by putting other elements into a structure from the Materials Project or the Crystallography Open Database and relaxing it with the learned potential PET-OMat"}, "ground_state": {"method": "r²SCAN+rVV10", "program": "dft", "energy_above_hull_meV_per_atom": 0, "magnetic_order": "none"}, "notes_on_the_results": {"notes": ["No barrier is given, since with the charge of O as a simple ion, the supercell of one of the interstitial's forms has no gap left, so either that isn't its charge or the supercell is too small.", "The search ran in the learned potential PET-MAD, in a supercell of 63 atoms that repeats every 14.1 Å, with the crystal's lattice held. The interstitial is made by adding O²⁻, against a uniform background charge.", "As the potential relaxes it in this supercell, without DFT, the interstitial can rest in several forms. Form A is at (0.50, 0.50, 0.03), with 1 Bi at 2.23 Å and 4 Sr at 2.51 Å. Form B, which is 0.07 eV higher, is at (0.15, 0.50, 0.13), with 1 Bi at 2.22 Å, 1 Sr at 2.40 Å and 2 Ba at 2.56 Å. Form C, which is 0.11 eV higher, is at (0.28, 0.28, 0.09), with 1 Bi at 2.17 Å, 2 Sr at 2.38 Å and 1 Ba at 2.50 Å. Form D, which is 0.15 eV higher, is at (0.22, 0.50, 0.21), with 1 Bi at 2.20 Å and 3 Ba at 2.50 to 2.62 Å. In r²SCAN+rVV10, form D is the lowest, and form A is 1.34 eV higher, form C is 1.43 eV higher and form B is 1.54 eV higher. As DFT relaxed form C, an atom moved 1.2 Å, so its energy may be another form's. As DFT relaxed form D, an atom moved 1.3 Å, so its energy may be another form's.", "Energies are counted from the interstitial's lowest form, and the potential's values, in the same supercell, are in brackets. Those values, all of the potential's other figures below and the lengths of the hops come from structures that the potential relaxed and DFT didn't. The potential's figures are counted from its own lowest form, which it puts 0.15 eV below the one that is lowest in r²SCAN+rVV10. The interstitial's hops calculated in r²SCAN+rVV10 are one from form D to form B, of 1.50 Å in the bc plane, with its saddle at 1.56 eV (0.32); one from form D to form D, of 2.22 Å along a, at 2.62 eV (0.58).", "DFT's steps broke off before they had settled the saddle at 2.62 eV, so that energy is only the last step's, and is no result. The potential's own energies, on structures that it relaxed and DFT didn't, give 0.58 eV in this supercell. DFT has no energy for the saddle that limits the path, so none of its figures counts as a value.", "The potential's own figures are also in doubt, since the top of a hop that may decide the barrier changes from 0.58 to 0.36 eV between supercells of 63 and 252 atoms."]}, "run_times": {"this_property": ["The learned potential PET-MAD, relaxations and nudged elastic bands for an interstitial's hops, then single points of the smaller cell in PET-OMat (64 atoms, at least 10 paths, minima and saddles relaxed again with 253 atoms): 13 min on 16 vCPUs (AMD EPYC).", "The learned potential PET-MAD, finite-difference Hessian to precondition DFT's steps, 6 runs (64 atoms): 36 to 46 s each on 4 vCPUs (Intel Xeon), summing to 4.0 min.", "r²SCAN+rVV10 single point, 49 runs (64 atoms, 4 k-points, charged cell): 13 to 26 s each on 16 vCPUs (AMD EPYC), summing to 16 min.", "Together these used 8.1 vCPU-hours."]}}